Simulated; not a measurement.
{"formula": "Al2O3", "space_group": "P2_1/c", "property": "Bader charges", "method": {"name": "r²SCAN, with Bader's analysis of the density", "program": "our DFT code", "known_error": "In our tests on over 100 crystals, our DFT code's and VASP's mean charges of an element differed by 0.01 e in the median, and by about 0.3 e at most, in perchlorates, where our DFT code's match a calculation with all the electrons."}, "notes": ["A Bader charge is not an oxidation state: in a salt it's usually smaller, and in an alloy it also counts how the atoms share the space.", "Our own script averages the atoms' charges, and gives any maximum of the density on a bond between two like atoms of a non-metal or metalloid to those atoms.", "The remaining notes are on the crystal's structure and ground state.", "The gap in r²SCAN is typically 20 to 30% too narrow, by our tests."], "structure": {"cell": {"a": 5.343, "b": 8.266, "c": 5.421, "beta": 118.4}, "sites": [["Al", "4e", 0.0345, 0.156, 0.2396], ["Al", "4e", 0.4482, 0.0429, 0.7323], ["O", "4e", 0.1796, 0.2048, 0.5999], ["O", "4e", 0.25, 0.5196, 0.8281], ["O", "4e", 0.3256, 0.6094, 0.3939]], "relaxed_in": "r²SCAN", "starting_structure": "a calculated one from the Alexandria database"}, "values": {"mean_charges_e": {"Al": 2.58, "O": -1.72}, "mean_basin_volumes_Å3": {"Al": 3.5, "O": 15.2}}, "ground_state": {"method": "r²SCAN", "program": "our DFT code", "energy_above_hull_meV_per_atom": 109, "magnetic_order": "none"}, "notes_on_the_results": {"notes": ["The remaining notes are on the crystal's structure and ground state.", "The crystal lies 109 meV per atom above another structure of this formula, a measured one (COD 2300448) in space group R-3c."]}, "run_times": {"this_property": ["Our DFT code, r²SCAN single point with Bader charges (20 atoms, 180 k-points): 11 s on 16 vCPUs (Intel Xeon)."]}}